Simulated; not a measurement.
{"formula": "Sr4PdZn3", "space_group": "Pmm2", "property": "relaxed structure and formation energy", "method": {"name": "r²SCAN", "program": "dft", "known_error": "On alloys and other crystals with few anions or none in our tests, it missed measured formation enthalpies by 0.05 eV per atom and volumes by 1.5% on average. Its competing phases and elements may have used any of our builds. Put on one zero, their energies agreed within 0.13 meV per atom in nine of ten, but about one magnetic run in fifty ended in another state."}, "notes": ["A learned potential took the relaxation's first steps, and DFT finished it. No distortion of lower symmetry was looked for, except any that an order of spins or orbitals brings, so the crystal may be unstable against one.", "The hull is built from a list of measured and predicted phases of these elements, in the same method. Most of those were relaxed by a learned potential and then loosely by DFT, which in a few left the potential's cell as it was.", "In our tests the cohesive energies of 22 transition metals missed by 0.4 eV per atom on average, and a compound carries its elements' errors in proportion.", "The states at the Fermi level are averaged over about 0.1 eV.", "A label such as Sr1 counts that element's sites, in the structure's order.", "The formation energy is relative to fcc Sr (ferromagnetic in r²SCAN, unlike the real metal; the moments lower that metal by about 8 meV per Sr atom), fcc Pd (ferromagnetic in r²SCAN, unlike the real metal; the moments lower that metal by about 10 meV per Pd atom) and hcp Zn.", "Our list of phases has no other structure of this formula, so none was compared."], "values": {"formation_energy_eV_per_atom": -0.331, "energy_above_hull_meV_per_atom": 0, "cohesive_energy_eV_per_atom": 2.29, "band_gap_eV": 0.0, "states_at_fermi_level_per_eV_per_atom": 0.7, "unenhanced_sommerfeld_coefficient_mJ_per_K2_per_mol_of_atoms": 1.65, "density_g_per_cm3": 4.47, "volume_Å3_per_atom": 30.31, "magnetic_order": "none", "dimensions_of_bonding": 3, "is_polar": true, "nearest_neighbours_Å": {"Pd–Zn": 2.6, "Zn–Zn": 2.63, "Sr–Pd": 3.18, "Sr–Zn": 3.22}, "neighbours": {"Sr1": "6 Zn (2 at 3.32 and 4 at 3.38 Å), 1 Pd at 3.47 Å and 6 Sr (4 at 4.04 and 2 at 4.14 Å)", "Sr2": "7 Zn (2 at 3.30, 4 at 3.37 and 1 at 3.59 Å) and 6 Sr (2 at 4.14 and 4 at 4.15 Å)", "Sr3": "2 Pd at 3.18 Å, 5 Zn (4 at 3.34 and 1 at 3.69 Å) and 6 Sr (2 at 3.94 and 4 at 4.15 Å)", "Sr4": "3 Zn (2 at 3.22 and 1 at 3.55 Å), 4 Pd at 3.36 Å and 6 Sr (2 at 3.94 and 4 at 4.04 Å)", "Pd": "2 Zn at 2.60 Å (121° apart) and 7 Sr (2 at 3.18, 4 at 3.36 and 1 at 3.47 Å)", "Zn1": "2 Pd at 2.60 Å (121° apart) and 7 Sr (2 at 3.22, 4 at 3.34 and 1 at 3.59 Å)", "Zn2 and Zn3": "2 Zn at 2.63 Å (118° apart) and 7 Sr at 3.30 to 3.69 Å"}, "lowest_mixture_of_other_formulas": [{"formula": "SrZn", "space_group": "Pnma", "share_of_atoms": 0.5, "formation_energy_eV_per_atom": -0.201, "structure_is_from": "the Materials Project"}, {"formula": "Sr2PdZn", "space_group": "Amm2", "share_of_atoms": 0.5, "formation_energy_eV_per_atom": -0.461, "structure_is_from": "our own calculations"}], "energy_above_that_mixture_meV_per_atom": 0}, "structure": {"cell": {"a": 4.545, "b": 4.519, "c": 11.805}, "sites": [["Sr", "1a", 0, 0, 0], ["Sr", "1b", 0, 0.5, 0.294], ["Sr", "1c", 0.5, 0, 0.5178], ["Sr", "1d", 0.5, 0.5, 0.7912], ["Pd", "1a", 0, 0, 0.7063], ["Zn", "1b", 0, 0.5, 0.5981], ["Zn", "1c", 0.5, 0, 0.2056], ["Zn", "1d", 0.5, 0.5, 0.0916]], "relaxed_in": "r²SCAN", "before_relaxation": {"source": "a calculated one from the Alexandria database", "space_group": "Pmm2", "cell": {"a": 4.515, "b": 4.562, "c": 11.924}, "sites": [["Sr", "1a", 0, 0, 0], ["Sr", "1b", 0, 0.5, 0.2945], ["Sr", "1c", 0.5, 0, 0.5178], ["Sr", "1d", 0.5, 0.5, 0.7911], ["Pd", "1a", 0, 0, 0.7092], ["Zn", "1b", 0, 0.5, 0.5956], ["Zn", "1c", 0.5, 0, 0.2074], ["Zn", "1d", 0.5, 0.5, 0.0902]]}}, "notes_on_the_results": {"notes": ["The relaxed crystal is itself among the listed phases, one from Alexandria.", "No lower state came from starting with parallel spins."]}, "run_times": {"relaxation_and_ground_state": ["The learned potential PET-MAD, first guess at the structure, which DFT may not use (8 atoms): 19 s on 4 vCPUs (AMD EPYC).", "r²SCAN single point, 4 runs (8 atoms): from 19 s (128 k-points, light settings) to 47 s (36 k-points, spin-polarised) on 4 vCPUs, summing to 1.8 min.", "r²SCAN single point (8 atoms, 384 k-points): 9 s on 16 vCPUs (AMD EPYC).", "r²SCAN relaxation (8 atoms, 168 k-points, 5 steps): 13 s on 16 vCPUs (AMD EPYC).", "r²SCAN single point with band energies (8 atoms, 196 k-points, bands at 158 k-points): 34 s on 4 vCPUs (Intel Xeon Platinum 8488C).", "Together these used 16 vCPU-minutes."]}}